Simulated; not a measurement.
{"formula": "K3Ag3As2", "space_group": "R-3m", "property": "point defect", "of": {"defect": "Ge on As's site"}, "method": {"name": "HSE06 supercell at one k-point, with the atoms held where r²SCAN+rVV10 left them after a search in PBEsol, and corrected for its size", "program": "VASP 6.6.1, with our DFT code for the band gap and the permittivities, and pydefect 0.10.1 for the correction"}, "notes": ["Charges from +3 to −1 were calculated, in a supercell of 48 atoms whose images lie 11.5 Å apart. There, at one mean-value k-point, away from Γ, VASP relaxed 14 defect structures with PBEsol, and then, with r²SCAN+rVV10, the best at each charge that the defect held. A relaxation stops, often at its first step in the second functional, once it is predicted to gain under 4 meV more in the first or 8 meV in the second, and that gain is counted. One that runs out of steps may have up to 50 meV left. The size correction (after Kumagai and Oba) uses a static permittivity of 11.6 to 11.9 by axis.", "Each charge's spin was chosen at a k-point that splits degenerate levels, and in PBEsol unless another came close there, so a higher one may be the true one. Only the nearest neighbours are listed, so longer bonds may be left out.", "The remaining notes are on the crystal's structure and ground state.", "The gap in r²SCAN+rVV10 is typically 20 to 30% too narrow, by our tests."], "structure": {"cell": {"a": 5.909, "c": 21.313}, "sites": [["K", "3a", 0, 0, 0], ["K", "6c", 0, 0, 0.4089], ["Ag", "9d", 0.5, 0, 0.5], ["As", "6c", 0, 0, 0.2557]], "relaxed_in": "r²SCAN+rVV10", "starting_structure": "a measured one from the Crystallography Open Database"}, "values": {"host_band_gap_eV": 1.64, "stable_charges": [1, 0, -1], "transition_levels": [{"charges": "+1/0", "above_valence_band_eV": 0.13, "below_conduction_band_eV": 1.51}, {"charges": "0/-1", "above_valence_band_eV": 0.78, "below_conduction_band_eV": 0.86}]}, "ground_state": {"method": "r²SCAN+rVV10", "program": "our DFT code", "energy_above_hull_meV_per_atom": 0, "magnetic_order": "none"}, "notes_on_the_results": {"notes": ["VASP then ran HSE06 on four of the defect's structures and on the perfect cell, with the atoms held. Those are the states that were stable in r²SCAN or might become so, and the hybrid hasn't tested any other charge. The valence-band top is the perfect cell's highest level, moved by r²SCAN's step from its k-point to the true top, and the gap of 1.6 eV is HSE06's by our DFT code.", "As the Fermi level rises through the gap, the defect's charge goes from +1 to 0, then −1. (+1/0) lies 0.13 eV above the valence-band top and 1.51 eV below the conduction-band bottom. (0/−1) lies 0.78 eV above the valence-band top and 0.86 eV below the conduction-band bottom.", "Counting from the valence-band top, the study from r²SCAN+rVV10's energies, in the same gap, has (+1/0) at 0.17 eV; (0/−1) at 0.78 eV.", "At a charge of −1, it has 3 Ag at 2.55 Å and 4 K at 3.27 to 3.41 Å, where As had 3 Ag at 2.55 Å and 4 K at 3.27 to 3.41 Å. At a charge of 0, with one unpaired electron and 45% of the atoms' spin on one Ge, it has 3 Ag at 2.56 to 2.61 Å and 4 K at 3.30 to 3.47 Å, where As had 3 Ag at 2.55 Å and 4 K at 3.27 to 3.41 Å. At a charge of +1, with two unpaired electrons and 45% of the atoms' spin on one Ge, it has 3 Ag at 2.61 Å and 4 K at 3.33 to 3.47 Å, where As had 3 Ag at 2.55 Å and 4 K at 3.27 to 3.41 Å."], "on_the_method": {"known_error": "Only two deep acceptors' levels were checked, which were 0.06 and 0.13 eV deeper than measured."}}, "run_times": {"this_property": ["Our DFT code, r²SCAN single point, 2 runs (8 atoms): 6 s (50 k-points) and 6 s (196 k-points) on 4 vCPUs (AMD EPYC).", "Our DFT code, r²SCAN single point with band energies, 2 runs (8 atoms, 50 k-points): 4 s (bands at 12 k-points) and 7 s (bands at 48 k-points) on 4 vCPUs (AMD EPYC).", "Our DFT code, HSE06 single point with band energies (8 atoms, 108 k-points, bands at 2 k-points): 78 s on 16 vCPUs (AMD EPYC).", "Our DFT code, r²SCAN single point with band energies (8 atoms, 108 k-points, bands at 4 k-points): 8 s on 4 vCPUs (AMD EPYC).", "Our DFT code, r²SCAN DFPT Γ-point phonons, permittivity and Born charges with their ground state (8 atoms, 128 k-points, further k-points of its own for the field's response): 62 s on 16 vCPUs (AMD EPYC).", "pydefect, finite-size charge corrections, 22 runs: 2 to 4 s each on 4 vCPUs, summing to 50 s.", "Its runs, timed or not, include those on the perfect crystal, and the semilocal search for the defect's structures."]}}